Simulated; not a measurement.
{"formula": "PdRh3Te8", "space_group": "C2/m", "property": "plasma frequency and Fermi velocity", "method": {"name": "r²SCAN+rVV10", "program": "The DFT code and BoltzTraP2 26.3.1", "known_error": "In our tests on 28 metals, its plasma frequencies missed the measured ones by 13% in the median and were mostly too high, most of all in the magnets Fe and FeSn, at 1.7 and 2.6 times the measured."}, "notes": ["BoltzTraP2 interpolated the bands from 4357 irreducible k-points. The sums over the Fermi surface are at 300 K, without spin–orbit coupling. The plasma frequency is Drude's, unscreened. All electrons are taken to have one mean free path λ, which isn't calculated. Correlations that make electrons heavier are left out."], "structure": {"cell": {"a": 10.654, "b": 7.932, "c": 8.659, "beta": 127.54}, "sites": [["Pd", "2a", 0, 0, 0], ["Rh", "2b", 0, 0.5, 0], ["Rh", "4f", 0.25, 0.25, 0.5], ["Te", "4i", 0.0429, 0, 0.3424], ["Te", "4i", 0.4591, 0, 0.6643], ["Te", "8j", 0.2108, 0.2541, 0.1677]], "relaxed_in": "r²SCAN+rVV10", "starting_structure": "a calculated one from the Alexandria database"}, "values": {"plasma_frequency_eV": 4.53, "rms_fermi_velocity_1e5_m_per_s": 6.56, "resistivity_times_mean_free_path_1e-16_ohm_m2": 16.9, "lowest_plasma_frequency_eV": 3.73, "highest_plasma_frequency_eV": 5.01, "resistivity_times_mean_free_path_along_best_axis_1e-16_ohm_m2": 14.1, "resistivity_times_mean_free_path_along_worst_axis_1e-16_ohm_m2": 23.7}, "ground_state": {"method": "r²SCAN+rVV10", "program": "dft", "energy_above_hull_meV_per_atom": 18, "magnetic_order": "none"}, "notes_on_the_results": {"notes": ["The plasma frequency is 5.01 eV normal to the ab plane, 4.76 along b and 3.73 along a, with a root mean square of 4.53. On their own k-mesh, these sums have 0.44 states per eV and atom at the Fermi level.", "The resistivity times λ is 14.1 × 10⁻¹⁶ Ω m² normal to the ab plane, 15.4 along b and 23.7 along a, with a harmonic mean of 16.9."]}, "run_times": {"this_property": ["r²SCAN+rVV10 single point with band energies, 13 runs (12 atoms, 150 k-points): from 19 s (bands at 88 k-points) to 71 s (bands at 1,090 k-points) on 16 vCPUs (AMD EPYC), summing to 10 min.", "BoltzTraP2, band interpolation and Boltzmann transport, 4 runs (12 atoms): from 5 s (5 bands, 88 irreducible k-points) to 13 s (7 bands, 1,581 irreducible k-points) on 4 vCPUs (Intel Xeon), summing to 32 s.", "BoltzTraP2, band interpolation and Boltzmann transport (12 atoms, 7 bands, 4,357 irreducible k-points): 48 s on 32 vCPUs (AMD EPYC).", "Together these used 3.1 vCPU-hours."]}}